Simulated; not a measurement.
{"formula": "SrCo(SO4)2", "space_group": "R-3", "property": "refractive index and optical absorption", "method": {"name": "r²SCAN+U by independent particles, moved to HSE06's gap, without excitons, local fields, phonons or spin–orbit coupling", "program": "dft", "known_error": "We have no test on magnets, and in our tests on 54 other crystals with direct gaps over 1.2 eV, it missed the refractive index measured below the gap by 3% on average."}, "notes": ["In a magnet one shift for all transitions is crude, and those within an ion's own shell, which colour many such crystals, are missing.", "The onsets share the error of HSE06's gap. In our tests on 44 magnetic insulators of 3d metals, HSE06 missed the measured gap, mostly an edge of absorption, by 0.7 eV on average, and was usually too wide.", "Coordinates of k are in the reciprocal axes of the conventional cell.", "The remaining notes are on the crystal's structure and ground state.", "In our tests on oxides, the gap in r²SCAN with a U missed measured ones by 0.5 eV on average, and was about as often too wide as too narrow.", "r²SCAN+U can choose the wrong magnetic order, or give one to a crystal that really has none."], "caution": "The crystal's structure or ground state is in some doubt; see the notes after the results.", "structure": {"cell": {"a": 4.8, "c": 21.202}, "sites": [["Sr", "3a", 0, 0, 0], ["Co", "3b", 0, 0, 0.5], ["S", "6c", 0, 0, 0.247], ["O", "6c", 0, 0, 0.317], ["O", "18f", 0.0037, 0.2957, 0.2258]], "relaxed_in": "r²SCAN+U (U = 2.3 eV on Co)", "starting_structure": "a calculated one from the Alexandria database"}, "values": {"refractive_index_at_long_wavelengths": 1.7, "electronic_permittivity": 2.88, "refractive_index_at_589_nm": 1.71, "refractive_index_at_589_nm_by_polarisation": {"across c": 1.72, "along c": 1.7}, "birefringence_at_long_wavelengths": 0.018, "birefringence_at_589_nm": 0.018, "abbe_number": 70, "onset_of_direct_absorption_at_1_per_μm_eV": 5.93, "onset_above_band_gap_eV": 0.88, "onset_of_direct_absorption_at_10_per_μm_eV": 6.1, "direct_absorption_at_589_nm_per_μm": 0, "efficiency_of_an_ideal_solar_cell_0.5_μm_thick_by_direct_absorption_percent": 0.0}, "ground_state": {"method": "r²SCAN+U", "program": "dft", "energy_above_hull_meV_per_atom": 24, "magnetic_order": "ferromagnetic", "kind_of_order_is_decided_in_this_method": false}, "notes_on_the_results": {"notes": ["Every transition is moved up by 1.18 eV, which makes the least direct gap 5.05 eV, as in HSE06. That is also its band gap.", "The transition across r²SCAN+U's least direct gap, at the zone-boundary point k = (0, 0.5, 1), is forbidden or nearly so: its Kane energy 2|p|²/m is under 0.01 eV. No transition at that point up to 3.0 eV higher has a mean Kane energy of 1 eV.", "Direct absorption that is under 1 per μm, but can still matter in a thick piece, begins at the least direct gap of 5.05 eV.", "Some polarisation reaches 1 per μm at 5.92 eV, and at 6.01 eV all of them do, a spread of 0.09 eV. By axis, it is first reached at 5.92 eV across c and 6.01 eV along c.", "Up to 12 eV, the mean ε₂, smoothed, has peaks of 0.73 at 6.2 eV, 0.84 at 7.2 eV and 3.5 at 10.9 eV.", "The remaining notes are on the crystal's structure and ground state.", "The magnetic order is undecided, since the lowest states are too close to rank with confidence."]}, "run_times": {"this_property": ["HSE06 single point with band energies (12 atoms, 49 k-points, bands at 4 k-points, spin-polarised): 27 s on 16 vCPUs (AMD EPYC).", "r²SCAN+U single point with independent-particle optics, 2 runs (12 atoms, 338 k-points, spin-polarised): 27 s (1 k-point for the optics, 30 empty bands) and 4.1 min (43 empty bands) on 16 vCPUs (AMD EPYC).", "Together these used 80 vCPU-minutes."]}}